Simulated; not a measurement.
{"material": "amorphous Be₀.₈In₀.₂O₁.₁ on GaN", "family": "amorphous insulators on GaN and silicon carbide", "design": {"channel": "GaN", "host": "Be", "guest": "In", "share": 0.2, "nitrogen": 0}, "what": "one cell of amorphous Be₀.₈In₀.₂O₁.₁", "formula": "Be56In14O77", "method": "Quenched from the melt with the learned potential PET-MAD, which also gave the vibrations, and relaxed with its cell in r²SCAN (our DFT code). The gap with vibrations is from one snapshot, so its difference from the gap at rest is noisy. A gap is at Γ. It passes over one filled level for every 20 anions, and up to as many empty ones that are spread over fewer than ten atoms. The optical permittivity is from r²SCAN in VASP.", "check_against_measurements": {"summary": "Barriers for holes were compared with 18 photoemission values from three groups, mostly of simple oxides on GaN. A change of insulator within one group's values was 0.63 eV off, against 1.03 eV for predicting no change, but among the metal oxides alone it was hardly better than predicting no change. Barriers for electrons failed the same check (1.6 eV off, no better than no change), and oxynitrides, the interface's own dipole and the other properties are unchecked.", "properties": {"barrier for holes": {"bar": "missed, with an error in a change of 0.63 eV, where 0.5 was allowed and predicting no change gives 1.03", "least_change_taken_as_resolved": "0.65 eV"}}, "failed": {"barrier for electrons": "an error in a change of 1.63 eV, against a bar of 0.50 and 1.60 for predicting no change"}}, "known_limit": "Against 12 measured cases on GaN and SiC, ten of this method's conduction edges were within about 0.8 eV, as often high as low. MgO's was about 3 eV too low, and that of an oxide of Al and Ti 1.5 eV too high. So a change in the barrier for electrons between insulators was no better than predicting none.", "caveats": ["By our own rule, a cell is partly crystallised if its cations' strongest Bragg peak is over half a perfect crystal's. Glassy ones have 0.15 to 0.4 of it, and some lie between.", "The hybrid's gaps of these glasses can miss those of real films by about 2 eV either way. Silica's is 9.9 eV against a measured 8.9 (Afanas'ev and Stesmans, 2000), and MgO's barriers on GaN are 2.3 eV for holes and 0.1 for electrons, against a measured 1.2 and 2.8 (Supardan and colleagues, 2019)."], "quench_ps": 15.0, "partly_crystallised": false, "density_g_cm3": 3.688, "optical_permittivity_zz": 2.991, "gap_ev": {"r2scan": 3.121, "hse06": 4.241, "dielectric_dependent_pbe0": 5.817, "dielectric_dependent_pbe0_with_vibrations": 5.687}, "cations": {"Be": {"anions_around": 3.482, "median_bond_angstrom": 1.593}, "In": {"anions_around": 5.286, "median_bond_angstrom": 2.139}}, "largest_force_left_ev_angstrom": 0.031, "structure_from_learned_potential": {"lattice_angstrom": [[11.452, 0.0, 0.0], [0.0, 11.452, 0.0], [0.0, 0.0, 11.452]], "sites_fractional": [["In", 0.4648, 0.0379, 0.3907], ["Be", 0.2644, 0.4269, 0.2643], ["O", 0.5892, 0.5927, 0.6453], ["O", 0.3179, 0.3078, 0.3306], ["O", 0.4839, 0.7905, 0.605], ["O", 0.188, 0.8887, 0.5442], ["O", 0.0306, 0.812, 0.884], ["O", 0.2158, 0.5202, 0.353], ["O", 0.7258, 0.9661, 0.653], ["Be", 0.0788, 0.0975, 0.9611], ["Be", 0.8246, 0.2784, 0.081], ["Be", 0.9471, 0.8912, 0.0102], ["O", 0.3578, 0.4248, 0.9375], ["Be", 0.8156, 0.0152, 0.5643], ["Be", 0.6906, 0.8937, 0.3435], ["Be", 0.1971, 0.6733, 0.3584], ["O", 0.9773, 0.5375, 0.3525], ["O", 0.1321, 0.3992, 0.1984], ["O", 0.8171, 0.7409, 0.6214], ["In", 0.1975, 0.2586, 0.4542], ["O", 0.6816, 0.5905, 0.0299], ["O", 0.3433, 0.0551, 0.024], ["In", 0.3441, 0.8952, 0.6627], ["O", 0.6488, 0.7768, 0.3978], ["Be", 0.1641, 0.7559, 0.5904], ["Be", 0.413, 0.7316, 0.9523], ["O", 0.8255, 0.8356, 0.0181], ["O", 0.3719, 0.0519, 0.7682], ["Be", 0.7157, 0.3367, 0.271], ["Be", 0.1287, 0.5072, 0.8032], ["Be", 0.9437, 0.23, 0.7605], ["O", 0.886, 0.7413, 0.4075], ["O", 0.3527, 0.2675, 0.1079], ["In", 0.4751, 0.7196, 0.3673], ["Be", 0.9811, 0.6739, 0.3401], ["Be", 0.2702, 0.932, 0.0133], ["Be", 0.6629, 0.4629, 0.0825], ["Be", 0.2217, 0.9976, 0.4693], ["O", 0.4625, 0.6532, 0.0484], ["Be", 0.6336, 0.4736, 0.6838], ["O", 0.2268, 0.8798, 0.142], ["Be", 0.5459, 0.2763, 0.3572], ["Be", 0.4001, 0.3853, 0.0664], ["Be", 0.6252, 0.5201, 0.3155], ["O", 0.9317, 0.9444, 0.5271], ["Be", 0.7244, 0.8546, 0.929], ["Be", 0.2924, 0.3391, 0.8676], ["Be", 0.1072, 0.7127, 0.9373], ["O", 0.0909, 0.7292, 0.29], ["In", 0.7091, 0.2858, 0.8262], ["Be", 0.0708, 0.3071, 0.1062], ["O", 0.6969, 0.747, 0.8501], ["Be", 0.2909, 0.0749, 0.884], ["O", 0.5763, 0.2057, 0.4673], ["Be", 0.5662, 0.2572, 0.5901], ["Be", 0.6925, 0.1325, 0.4116], ["Be", 0.0675, 0.9508, 0.8402], ["Be", 0.8895, 0.1249, 0.908], ["O", 0.1751, 0.6479, 0.5068], ["O", 0.3741, 0.8535, 0.9655], ["In", 0.4879, 0.9439, 0.0835], ["O", 0.1388, 0.1601, 0.0816], ["O", 0.2296, 0.2074, 0.6356], ["O", 0.8714, 0.3537, 0.7733], ["Be", 0.478, 0.6456, 0.5953], ["O", 0.2104, 0.4238, 0.56], ["Be", 0.0577, 0.9126, 0.6116], ["O", 0.8114, 0.1358, 0.4905], ["Be", 0.4606, 0.549, 0.1456], ["Be", 0.9118, 0.9302, 0.239], ["O", 0.9653, 0.0138, 0.9473], ["O", 0.8736, 0.4821, 0.5462], ["O", 0.0273, 0.7747, 0.6194], ["O", 0.1776, 0.9945, 0.9151], ["O", 0.0942, 0.3812, 0.9871], ["In", 0.6543, 0.7824, 0.672], ["O", 0.6125, 0.0734, 0.0886], ["In", 0.5052, 0.5296, 0.9071], ["O", 0.5297, 0.4379, 0.0749], ["Be", 0.3523, 0.1401, 0.6429], ["Be", 0.077, 0.4467, 0.3161], ["O", 0.6422, 0.0056, 0.395], ["O", 0.0029, 0.8905, 0.1438], ["O", 0.4659, 0.2156, 0.6688], ["In", 0.1295, 0.0251, 0.2011], ["O", 0.0212, 0.1992, 0.8753], ["Be", 0.9968, 0.0277, 0.4437], ["O", 0.1157, 0.6865, 0.0656], ["O", 0.1102, 0.0894, 0.4899], ["O", 0.6348, 0.4524, 0.8191], ["In", 0.9137, 0.2221, 0.3101], ["O", 0.5492, 0.6072, 0.2372], ["O", 0.0716, 0.0043, 0.711], ["O", 0.1871, 0.3836, 0.7878], ["O", 0.8324, 0.1336, 0.7747], ["O", 0.4049, 0.5935, 0.4965], ["O", 0.0041, 0.2334, 0.6385], ["O", 0.0468, 0.3265, 0.3915], ["O", 0.8534, 0.5795, 0.8606], ["In", 0.1856, 0.52, 0.0616], ["O", 0.7012, 0.9812, 0.8892], ["Be", 0.7576, 0.6939, 0.3976], ["O", 0.7843, 0.897, 0.2435], ["Be", 0.2819, 0.6719, 0.7997], ["O", 0.5928, 0.3905, 0.3142], ["Be", 0.201, 0.3377, 0.6632], ["Be", 0.7467, 0.8485, 0.1246], ["In", 0.8415, 0.3063, 0.5647], ["O", 0.6641, 0.3417, 0.6336], ["O", 0.3387, 0.4873, 0.1602], ["O", 0.1812, 0.6104, 0.8731], ["O", 0.7166, 0.1894, 0.2766], ["Be", 0.6151, 0.1429, 0.1993], ["O", 0.0217, 0.5348, 0.7297], ["O", 0.2568, 0.2149, 0.9002], ["O", 0.4941, 0.1775, 0.2667], ["O", 0.7856, 0.1939, 0.98], ["O", 0.5804, 0.1653, 0.8669], ["Be", 0.3823, 0.2446, 0.2316], ["O", 0.2429, 0.7537, 0.7069], ["Be", 0.2807, 0.1791, 0.04], ["O", 0.9719, 0.0399, 0.3095], ["Be", 0.9065, 0.4803, 0.7883], ["O", 0.2543, 0.9996, 0.334], ["Be", 0.6652, 0.0965, 0.9635], ["O", 0.9448, 0.2602, 0.1383], ["Be", 0.3066, 0.8759, 0.2666], ["Be", 0.2744, 0.5434, 0.4824], ["Be", 0.7491, 0.0246, 0.7703], ["O", 0.4093, 0.6653, 0.8337], ["O", 0.6211, 0.8135, 0.0912], ["O", 0.7444, 0.3727, 0.1351], ["Be", 0.7445, 0.6339, 0.917], ["In", 0.9275, 0.713, 0.7612], ["O", 0.3051, 0.755, 0.3322], ["Be", 0.5928, 0.68, 0.0983], ["Be", 0.109, 0.7838, 0.1651], ["Be", 0.9091, 0.795, 0.5329], ["O", 0.353, 0.0431, 0.5347], ["Be", 0.0923, 0.1257, 0.6348], ["Be", 0.8464, 0.4895, 0.404], ["O", 0.4474, 0.9064, 0.2609], ["Be", 0.1183, 0.2915, 0.8898], ["Be", 0.4854, 0.1409, 0.7799], ["In", 0.046, 0.5212, 0.5411], ["O", 0.7377, 0.5671, 0.3671], ["O", 0.8129, 0.3575, 0.3717]]}, "structure_after_r2scan": {"lattice_angstrom": [[11.428, -0.1, -0.013], [-0.1, 11.291, 0.156], [-0.013, 0.156, 11.671]], "sites_fractional": [["In", 0.4606, 0.0366, 0.3914], ["Be", 0.2622, 0.4264, 0.2592], ["O", 0.587, 0.5934, 0.6444], ["O", 0.3152, 0.3059, 0.3248], ["O", 0.4868, 0.7928, 0.6013], ["O", 0.1895, 0.8868, 0.5395], ["O", 0.0404, 0.8078, 0.8593], ["O", 0.2176, 0.5171, 0.3496], ["O", 0.7269, 0.9643, 0.6636], ["Be", 0.073, 0.0931, 0.9642], ["Be", 0.8227, 0.2811, 0.082], ["Be", 0.93, 0.9107, 0.0429], ["O", 0.3648, 0.4235, 0.9338], ["Be", 0.8146, 0.0139, 0.5718], ["Be", 0.6843, 0.8967, 0.3457], ["Be", 0.1979, 0.6687, 0.3522], ["O", 0.9783, 0.5379, 0.3549], ["O", 0.1266, 0.4037, 0.1952], ["O", 0.8154, 0.7385, 0.6157], ["In", 0.1999, 0.2619, 0.4545], ["O", 0.6846, 0.5908, 0.0287], ["O", 0.3415, 0.0542, 0.0196], ["In", 0.3478, 0.8935, 0.6575], ["O", 0.6473, 0.774, 0.395], ["Be", 0.1673, 0.7515, 0.5826], ["Be", 0.4113, 0.7314, 0.9537], ["O", 0.8214, 0.8345, 0.0299], ["O", 0.3683, 0.0492, 0.7686], ["Be", 0.7171, 0.3371, 0.2738], ["Be", 0.1325, 0.5072, 0.8048], ["Be", 0.945, 0.2248, 0.7614], ["O", 0.8888, 0.75, 0.401], ["O", 0.3525, 0.2639, 0.1073], ["In", 0.4755, 0.7184, 0.3566], ["Be", 0.9815, 0.675, 0.3384], ["Be", 0.2643, 0.9309, 0.0176], ["Be", 0.6627, 0.4612, 0.084], ["Be", 0.2217, 0.0002, 0.4682], ["O", 0.4657, 0.6498, 0.0443], ["Be", 0.6334, 0.4733, 0.6829], ["O", 0.2205, 0.8858, 0.146], ["Be", 0.5444, 0.2767, 0.3573], ["Be", 0.4002, 0.3835, 0.0622], ["Be", 0.628, 0.5222, 0.312], ["O", 0.9312, 0.9455, 0.5328], ["Be", 0.728, 0.854, 0.9336], ["Be", 0.2965, 0.3404, 0.8654], ["Be", 0.1064, 0.7149, 0.9309], ["O", 0.0925, 0.7239, 0.2842], ["In", 0.7092, 0.2866, 0.8237], ["Be", 0.07, 0.3081, 0.1035], ["O", 0.711, 0.7484, 0.8503], ["Be", 0.2888, 0.0739, 0.8836], ["O", 0.5732, 0.2072, 0.4682], ["Be", 0.566, 0.2578, 0.5889], ["Be", 0.6899, 0.1321, 0.4168], ["Be", 0.0902, 0.9348, 0.8238], ["Be", 0.8853, 0.1295, 0.918], ["O", 0.1791, 0.6467, 0.4989], ["O", 0.3642, 0.8488, 0.9745], ["In", 0.4836, 0.9454, 0.0833], ["O", 0.139, 0.1595, 0.0808], ["O", 0.2297, 0.207, 0.6361], ["O", 0.8738, 0.3512, 0.7695], ["Be", 0.4804, 0.6474, 0.5862], ["O", 0.2119, 0.4236, 0.5582], ["Be", 0.0616, 0.9076, 0.6059], ["O", 0.8063, 0.1344, 0.4971], ["Be", 0.4615, 0.5454, 0.1422], ["Be", 0.9064, 0.9254, 0.2575], ["O", 0.9524, 0.0261, 0.9791], ["O", 0.8748, 0.4822, 0.5435], ["O", 0.0285, 0.7664, 0.6087], ["O", 0.1711, 0.9928, 0.9161], ["O", 0.0983, 0.3815, 0.9836], ["In", 0.6555, 0.7806, 0.675], ["O", 0.61, 0.0783, 0.0911], ["In", 0.5111, 0.5327, 0.905], ["O", 0.5301, 0.435, 0.076], ["Be", 0.3514, 0.1399, 0.6432], ["Be", 0.0771, 0.4479, 0.3155], ["O", 0.6371, 0.0035, 0.4038], ["O", 0.9956, 0.891, 0.1613], ["O", 0.466, 0.2159, 0.6683], ["In", 0.124, 0.0292, 0.2076], ["O", 0.0236, 0.1971, 0.8741], ["Be", 0.9945, 0.0332, 0.4495], ["O", 0.1108, 0.6948, 0.0593], ["O", 0.1118, 0.0911, 0.4907], ["O", 0.6366, 0.4541, 0.8161], ["In", 0.9132, 0.2243, 0.3076], ["O", 0.5507, 0.6062, 0.2321], ["O", 0.0828, 0.9974, 0.7047], ["O", 0.1933, 0.3856, 0.7848], ["O", 0.8336, 0.1303, 0.7838], ["O", 0.4089, 0.5921, 0.4896], ["O", 0.003, 0.2272, 0.6399], ["O", 0.0485, 0.3237, 0.3882], ["O", 0.8604, 0.5753, 0.8633], ["In", 0.1824, 0.5263, 0.0602], ["O", 0.6974, 0.9813, 0.8971], ["Be", 0.7589, 0.6969, 0.3936], ["O", 0.7753, 0.9047, 0.2459], ["Be", 0.2856, 0.6725, 0.7987], ["O", 0.5951, 0.3914, 0.3137], ["Be", 0.2047, 0.3383, 0.6634], ["Be", 0.7387, 0.8531, 0.1307], ["In", 0.8425, 0.304, 0.5665], ["O", 0.6648, 0.342, 0.6338], ["O", 0.3365, 0.4864, 0.1545], ["O", 0.1848, 0.6106, 0.8757], ["O", 0.7149, 0.1878, 0.2814], ["Be", 0.6138, 0.1449, 0.2012], ["O", 0.0258, 0.5335, 0.7301], ["O", 0.2567, 0.2149, 0.9], ["O", 0.4936, 0.1789, 0.2679], ["O", 0.7813, 0.2024, 0.9801], ["O", 0.5764, 0.1656, 0.8676], ["Be", 0.3806, 0.2428, 0.2301], ["O", 0.2465, 0.7455, 0.6979], ["Be", 0.2792, 0.1776, 0.0383], ["O", 0.9689, 0.0402, 0.3186], ["Be", 0.9121, 0.4768, 0.7918], ["O", 0.2543, 0.002, 0.3351], ["Be", 0.6604, 0.0993, 0.9662], ["O", 0.9435, 0.2593, 0.1369], ["Be", 0.304, 0.8782, 0.2653], ["Be", 0.2768, 0.542, 0.4775], ["Be", 0.7481, 0.0223, 0.779], ["O", 0.413, 0.6728, 0.835], ["O", 0.6155, 0.8153, 0.0937], ["O", 0.7458, 0.3735, 0.1396], ["Be", 0.7545, 0.6327, 0.9198], ["In", 0.9276, 0.7104, 0.7533], ["O", 0.3055, 0.7523, 0.3249], ["Be", 0.5935, 0.6794, 0.096], ["Be", 0.1061, 0.7851, 0.1633], ["Be", 0.9093, 0.7942, 0.529], ["O", 0.3519, 0.047, 0.5347], ["Be", 0.097, 0.1249, 0.6336], ["Be", 0.8484, 0.4893, 0.4028], ["O", 0.4457, 0.9098, 0.2598], ["Be", 0.1221, 0.2895, 0.8906], ["Be", 0.4828, 0.141, 0.7802], ["In", 0.0472, 0.5236, 0.5439], ["O", 0.7418, 0.5692, 0.3622], ["O", 0.814, 0.3565, 0.3731]]}, "run_times": ["r²SCAN and HSE06 on the channel's crystal in our DFT code (4 atoms): 11 s on 16 vCPUs (Intel Xeon).", "melt, quench and vibrations of the glass with PET-MAD, 6 runs (147 atoms): 3,215 to 3,919 s each on 4 vCPUs (AMD EPYC).", "r²SCAN relaxation of the glass in our DFT code, 6 runs (147 atoms): 202 to 343 s each on 16 vCPUs (Intel Xeon).", "levels of the glass in our DFT code, once with HSE06 and twice with dielectric-dependent PBE0, 6 runs (147 atoms): 255 to 648 s each on 16 vCPUs (Intel Xeon).", "melt and quench of the insulator on the channel with PET-MAD, 10 runs (324 atoms): 905 to 3,066 s each on 16 vCPUs (AMD EPYC, Intel Xeon).", "r²SCAN relaxation of the stack in our DFT code, 10 runs (414 atoms): 380 to 830 s each on 16 vCPUs (Intel Xeon)."]}